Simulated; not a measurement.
{"series": "Gases through monolayer 1H-MoS₂ with one Mo vacancy", "what_changes": "the gas", "about": "These values are gathered from the members' own records, and the series may have further members that aren't given here. A pair of members is compared in the methods that have both. The methods disagree on it if two put it in opposite orders, each by more than any stated margin, and it's otherwise too close to tell if one is within that margin. Signs are counted likewise. A percentage is null where the mean size is within the margin. Agreement between methods doesn't show that they're right.", "quantities": [{"quantity": "the highest saddle on the lowest way through that was found, over the free gas and the empty sheet (negative where it's no barrier to a molecule that comes from the gas), in eV", "methods_and_checks": ["Plane-wave PAW DFT in VASP 6.6.1, on a neutral, free-standing sheet. r²SCAN+rVV10 (in TaS₂ and NbS₂, rev-vdW-DF2) relaxed the minima and paths, which the learned potential PET-MAD-S 1.6 proposed, and the other functionals are single points at its structures. Energies are static, with no zero-point terms. This kind missed four of its five marks against measurements, in r²SCAN+rVV10, one of them only for want of two rates. The barriers out of bilayer silica's cage for Ar, Kr and Xe are 1% under, 11% over and 22% over those that we infer from release temperatures on Ru (Zhong et al., Adv. Funct. Mater. 29, 1806583), so their rise from Ar to Xe is 57% too steep. Ten wells on graphene are 19% deeper in all than values scaled from graphite's, and neon's twice as deep. Three wells' heights are within 4%. Of twelve measured limits on rates through perfect sheets, ten are met, and for two we have no rate. We found no measured barrier for a known vacancy, boundary or hole, so those are unchecked. The search can miss a lower path or minimum. Eight random cases were searched again, harder and from another seed: seven gave the same within 2 meV, and one a top 16% higher. In cells 1.8 times as large, three cases on graphene and h-BN had tops and wells within 7%. The other functionals are at the main one's lattice constant, so part of their spread is strain. In graphene and h-BN, RPBE gains about 0.8 eV for each Å by which the sheet's bonds lengthen in all, which can be most of a low barrier, and rev-vdW-DF2 a third of that. On the chalcogenides that turns the relaxations' noise into up to 0.01 eV, or all of helium's well. "], "members": [{"member": "H₂", "note": "There is no barrier to give, as the learned potential found no way on which the gas came through whole and left the sheet's atoms in their places. DFT didn't test that. The search met a minimum in which the gas has broken, 1.02 eV under the free gas in r²SCAN+rVV10, which includes any change in the sheet's own form. The barrier to that wasn't calculated."}, {"member": "He", "r²SCAN+rVV10": 1.43, "HSE06+D3(BJ)": 1.27, "rev-vdW-DF2": 1.37, "RPBE+D3(0)": 1.52}, {"member": "H₂O", "note": "There is no barrier to give, as the learned potential found no way on which the gas came through whole and left the sheet's atoms in their places. DFT didn't test that."}, {"member": "HF", "note": "There is no barrier to give, as the learned potential found no way on which the gas came through whole and left the sheet's atoms in their places. DFT didn't test that."}, {"member": "Ne", "r²SCAN+rVV10": 2.37, "HSE06+D3(BJ)": 2.23, "rev-vdW-DF2": 2.39, "RPBE+D3(0)": 2.68}, {"member": "N₂", "note": "The gas bonds to the opening on its way, so it may stay there, and block it or react further, instead of passing. The search met a minimum in which the gas has bonded to the sheet, 2.74 eV over the free gas in r²SCAN+rVV10, which includes any change in the sheet's own form.", "r²SCAN+rVV10": 3.38, "HSE06+D3(BJ)": 3.11, "rev-vdW-DF2": 3.19, "RPBE+D3(0)": 3.76}, {"member": "O₂", "note": "There is no barrier to give, as the learned potential found no way on which the gas came through whole and left the sheet's atoms in their places. DFT didn't test that. The search met a minimum in which the gas has broken, 1.37 eV under the free gas in r²SCAN+rVV10, which includes any change in the sheet's own form. The barrier to that wasn't calculated."}, {"member": "Ar", "note": "1 of the proposed minima didn't relax in DFT, and could be lower.", "r²SCAN+rVV10": 4.2, "HSE06+D3(BJ)": 3.72, "rev-vdW-DF2": 4.1, "RPBE+D3(0)": 4.47}], "agreement": {"margin": 0.05, "all methods": {"on_each_member's_sign": {"agree": 4, "disagree": 0}, "on_each_pair's_order": {"agree": 6, "disagree": 0}}, "HSE06+D3(BJ) against r²SCAN+rVV10": {"on_each_member's_sign": {"agree": 4, "disagree": 0}, "on_each_pair's_order": {"agree": 6, "disagree": 0}, "mean_difference": -0.263, "mean_absolute_difference_as_percent_of_the_mean_size": 9.2, "mean_absolute_difference_in_changes_between_members_as_percent_of_their_mean_size": 12.1}, "rev-vdW-DF2 against r²SCAN+rVV10": {"on_each_member's_sign": {"agree": 4, "disagree": 0}, "on_each_pair's_order": {"agree": 6, "disagree": 0}, "mean_difference": -0.0825, "mean_absolute_difference_as_percent_of_the_mean_size": 3.3, "mean_absolute_difference_in_changes_between_members_as_percent_of_their_mean_size": 7.2}, "RPBE+D3(0) against r²SCAN+rVV10": {"on_each_member's_sign": {"agree": 4, "disagree": 0}, "on_each_pair's_order": {"agree": 6, "disagree": 0}, "mean_difference": 0.262, "mean_absolute_difference_as_percent_of_the_mean_size": 9.2, "mean_absolute_difference_in_changes_between_members_as_percent_of_their_mean_size": 9.8}}}, {"quantity": "the lowest unbonded minimum that was found at the opening before any hump of the way through, from above, over the free gas and the empty sheet (negative where it binds), in eV", "methods_and_checks": ["Plane-wave PAW DFT in VASP 6.6.1, on a neutral, free-standing sheet. r²SCAN+rVV10 (in TaS₂ and NbS₂, rev-vdW-DF2) relaxed the minima and paths, which the learned potential PET-MAD-S 1.6 proposed, and the other functionals are single points at its structures. Energies are static, with no zero-point terms. This kind missed four of its five marks against measurements, in r²SCAN+rVV10, one of them only for want of two rates. The barriers out of bilayer silica's cage for Ar, Kr and Xe are 1% under, 11% over and 22% over those that we infer from release temperatures on Ru (Zhong et al., Adv. Funct. Mater. 29, 1806583), so their rise from Ar to Xe is 57% too steep. Ten wells on graphene are 19% deeper in all than values scaled from graphite's, and neon's twice as deep. Three wells' heights are within 4%. Of twelve measured limits on rates through perfect sheets, ten are met, and for two we have no rate. We found no measured barrier for a known vacancy, boundary or hole, so those are unchecked. The search can miss a lower path or minimum. Eight random cases were searched again, harder and from another seed: seven gave the same within 2 meV, and one a top 16% higher. In cells 1.8 times as large, three cases on graphene and h-BN had tops and wells within 7%. The other functionals are at the main one's lattice constant, so part of their spread is strain. In graphene and h-BN, RPBE gains about 0.8 eV for each Å by which the sheet's bonds lengthen in all, which can be most of a low barrier, and rev-vdW-DF2 a third of that. On the chalcogenides that turns the relaxations' noise into up to 0.01 eV, or all of helium's well. "], "members": [{"member": "H₂", "r²SCAN+rVV10": -0.037, "HSE06+D3(BJ)": -0.072, "rev-vdW-DF2": -0.045, "RPBE+D3(0)": -0.056}, {"member": "He", "r²SCAN+rVV10": -0.011, "HSE06+D3(BJ)": -0.03, "rev-vdW-DF2": -0.016, "RPBE+D3(0)": -0.021}, {"member": "H₂O", "r²SCAN+rVV10": -0.192, "HSE06+D3(BJ)": -0.209, "rev-vdW-DF2": -0.171, "RPBE+D3(0)": -0.179}, {"member": "HF", "r²SCAN+rVV10": -0.281, "HSE06+D3(BJ)": -0.289, "rev-vdW-DF2": -0.262, "RPBE+D3(0)": -0.26}, {"member": "Ne", "r²SCAN+rVV10": -0.053, "HSE06+D3(BJ)": -0.048, "rev-vdW-DF2": -0.035, "RPBE+D3(0)": -0.035}, {"member": "N₂", "r²SCAN+rVV10": -0.096, "HSE06+D3(BJ)": -0.142, "rev-vdW-DF2": -0.093, "RPBE+D3(0)": -0.105}, {"member": "O₂", "r²SCAN+rVV10": -0.109, "HSE06+D3(BJ)": -0.112, "rev-vdW-DF2": -0.093, "RPBE+D3(0)": -0.081}, {"member": "Ar", "r²SCAN+rVV10": -0.092, "HSE06+D3(BJ)": -0.126, "rev-vdW-DF2": -0.086, "RPBE+D3(0)": -0.084}], "agreement": {"margin": 0.02, "all methods": {"on_each_member's_sign": {"agree": 7, "disagree": 0, "too_close_to_tell": 1}, "on_each_pair's_order": {"agree": 23, "disagree": 0, "too_close_to_tell": 5}}, "HSE06+D3(BJ) against r²SCAN+rVV10": {"on_each_member's_sign": {"agree": 7, "disagree": 0, "too_close_to_tell": 1}, "on_each_pair's_order": {"agree": 23, "disagree": 0, "too_close_to_tell": 5}, "mean_difference": -0.0196, "mean_absolute_difference_as_percent_of_the_mean_size": 19.2, "mean_absolute_difference_in_changes_between_members_as_percent_of_their_mean_size": 21.0}, "rev-vdW-DF2 against r²SCAN+rVV10": {"on_each_member's_sign": {"agree": 7, "disagree": 0, "too_close_to_tell": 1}, "on_each_pair's_order": {"agree": 23, "disagree": 0, "too_close_to_tell": 5}, "mean_difference": 0.00875, "mean_absolute_difference_as_percent_of_the_mean_size": 11.0, "mean_absolute_difference_in_changes_between_members_as_percent_of_their_mean_size": 13.3}, "RPBE+D3(0) against r²SCAN+rVV10": {"on_each_member's_sign": {"agree": 7, "disagree": 0, "too_close_to_tell": 1}, "on_each_pair's_order": {"agree": 23, "disagree": 0, "too_close_to_tell": 5}, "mean_difference": 0.00625, "mean_absolute_difference_as_percent_of_the_mean_size": 14.5, "mean_absolute_difference_in_changes_between_members_as_percent_of_their_mean_size": 20.1}}}]}